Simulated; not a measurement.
{"formula": "BaPd2P4", "space_group": "I4/mmm", "property": "optical response and colour of a metal", "method": {"name": "r²SCAN", "program": "dft", "known_error": "In our tests on 21 metals, its reflectance near 633 nm missed the measured one by 4 percentage points in the median, but by 19 to 28 in copper, TiN and AuAl₂, and in an earlier test by 38 in VN."}, "notes": ["The spectrum is that of independent particles, without local fields or spin–orbit coupling. The free electrons' damping isn't calculated, but taken as 0.1 eV. The transitions between bands are smeared by 0.1 eV, and their lifetimes, which would smooth peaks and dips, are left out.", "A reflectance is a flat surface's at normal incidence, and the colour is that of its mirror reflection in daylight. They and ε are means over polarisations. The film is free-standing and has that mean ε, and the sunlight is AM1.5G. The sphere is far smaller than the wavelength, and a value for a range is a mean over photon energy. The dip is the lowest clear local minimum from 390 to 750 nm, and its place is only rough.", "The lowest plasmon is taken as the first energy at which ε₁ rises through zero with an ε₂ under 2, or under 5 if that zero is sharp. The strongest peak of energy loss can lie far higher. Over 8 eV ε₁ often grazes zero, so the plasmon can be many eV wide, and another zero could have counted. Its energy hasn't been tested against measurement."], "structure": {"cell": {"a": 6.846, "c": 5.962}, "sites": [["Ba", "2a", 0, 0, 0], ["Pd", "4d", 0, 0.5, 0.25], ["P", "8j", 0.2733, 0.5, 0]], "relaxed_in": "r²SCAN", "starting_structure": "a calculated one from the Materials Project"}, "values": {"unscreened_plasma_energy_of_free_electrons_eV": 2.92, "least_unscreened_plasma_energy_over_polarisations_eV": 2.54, "polarisation_of_plasmon_and_onset": "across c", "lowest_plasmon_eV": 14.06, "interband_onset_eV": null, "reflectance_percent": {"450 nm": 27, "550 nm": 37, "633 nm": 39, "650 nm": 40}, "permittivity_at_633_nm": {"ε1": 4.1, "ε2": 12}, "dip_in_reflectance": {"wavelength_nm": 440, "reflectance_percent": 27}, "interband_ε2": {"0.5 eV": 33, "0.75 eV": 18, "1 eV": 14, "1.25 eV": 15, "1.5 eV": 12, "2 eV": 11, "3 eV": 6.4, "5 eV": 8.6}, "colour_CIELAB": {"L*": 67, "a*": -2, "b*": 11, "C*": 11}, "sunlight_absorbed_by_an_opaque_piece_percent": 57, "daylight_through_a_10_nm_film_percent": 40, "width_of_hyperbolic_range_eV": 0.0, "absorption_of_a_small_sphere_in_water_um2_per_um3": {"400 to 700 nm": 18, "700 to 1350 nm": 7.8}, "mean_interband_ε2_from_800_to_2500_nm": 17}, "ground_state": {"method": "r²SCAN", "program": "dft", "energy_above_hull_meV_per_atom": 19, "magnetic_order": "none"}, "notes_on_the_results": {"notes": ["The free electrons' plasma energy is 2.92 eV (3.1 across c and 2.5 along c). The plasmon is given for light polarised across c, where the crystal conducts best. That polarisation's ε₁ first rises through zero at 1.10 eV, but with an ε₂ of 18 that is too damped to count as a plasmon. The lowest zero that is sharp, or has little loss, is the plasmon at 14.06 eV.", "Up to 8 eV, the mean ε₂ of the transitions between bands has a local peak of 10 at 4.2 eV. For light polarised across c, the ε₂ of the transitions between bands is already over 1 at 0.3 eV, the lowest energy that is looked at, so no onset is given. A clear window, in which it stays under 1 just above the plasmon, is looked for only where the plasmon lies under 5 eV.", "At 633 nm, by axis, ε is 1.5 + 8.3i across c and 9.1 + 18i along c. Depending on the polarisation, it reflects 36% across c and 47% along c, a contrast of 11 points.", "Between 0.5 and 5 eV, a small sphere of it in water absorbs with its most prominent peak at 2.62 eV, where its cross-section for each volume is 23 μm² per μm³ and ε is 0.90 + 8.0i for the polarisation that absorbs most. By 5 eV that cross-section has risen further, to 43. The sphere's plasmon needs ε₁ near −3.5 and a small ε₂.", "From 7.10 eV to 8 eV, the highest that is looked at, ε₁ is negative for one polarisation and positive for another, and that is the widest of several such stretches. But to count as hyperbolic it has to be larger in size than ε₂ in both, and no such range is 0.05 eV wide. Within that stretch it comes nearest at 7.56 eV, where ε is −0.95 + 6.4i across c and 1.8 + 4.1i along c."]}, "run_times": {"this_property": ["r²SCAN single point with independent-particle optics (7 atoms, 8×8×8 k-mesh, 56 empty bands): 3.4 min on 4 vCPUs (AMD EPYC)."]}}